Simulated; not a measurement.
{"formula": "C28H24O4S4", "space_group": "P-1", "property": "refractive index and optical absorption", "method": {"name": "r²SCAN+rVV10 by independent particles, moved to HSE06's gap, without excitons, local fields, phonons or spin–orbit coupling", "program": "dft", "known_error": "In our tests on three crystals of molecules or rare-gas atoms the refractive index was 6 to 9% too high, partly because their relaxed cells are denser than the measured ones."}, "notes": ["Local fields, which are strong in a molecule or a molecular ion, would lower the index most along its bonds, and can halve the birefringence, though they hardly changed a carbonate's.", "The onsets rest on HSE06's gap, which is too narrow in such crystals, and leave out excitons, which lower a real edge and so take back much of that error, or reverse it. In our two tests, that gap lay 0.3 and 0.4 eV above the measured edge of absorption.", "Coordinates of k are in the reciprocal axes of the conventional cell.", "The remaining notes are on the crystal's structure and ground state.", "In a crystal of molecules, the gap in r²SCAN+rVV10 was typically 35 to 45% narrower than by G₀W₀ in our tests."], "structure": {"cell": {"a": 8.851, "b": 8.815, "c": 9.764, "alpha": 65.81, "beta": 74.03, "gamma": 63.38}, "sites": [["C", "2i", 0.0247, 0.2083, 0.2498], ["C", "2i", 0.0455, 0.2735, 0.0932], ["C", "2i", 0.0654, 0.7165, 0.991], ["C", "2i", 0.1104, 0.8448, 0.675], ["C", "2i", 0.1583, 0.5893, 0.4165], ["C", "2i", 0.1749, 0.5473, 0.2885], ["C", "2i", 0.2049, 0.7652, 0.9154], ["C", "2i", 0.2258, 0.8297, 0.7573], ["C", "2i", 0.2817, 0.887, 0.0505], ["C", "2i", 0.281, 0.4883, 0.5165], ["C", "2i", 0.3191, 0.4033, 0.2581], ["C", "2i", 0.4215, 0.8322, 0.1414], ["C", "2i", 0.4201, 0.3421, 0.4898], ["C", "2i", 0.4393, 0.2985, 0.3625], ["H", "2i", 0.0467, 0.7023, 0.4367], ["H", "2i", 0.1133, 0.2015, 0.3121], ["H", "2i", 0.1489, 0.3185, 0.0346], ["H", "2i", 0.1307, 0.8949, 0.5527], ["H", "2i", 0.1584, 0.9061, 0.1196], ["H", "2i", 0.2709, 1.0102, 0.9537], ["H", "2i", 0.2666, 0.5223, 0.6153], ["H", "2i", 0.393, 0.9361, 0.1887], ["H", "2i", 0.4328, 0.7056, 0.2336], ["H", "2i", 0.4557, 0.2996, 0.1072], ["H", "2i", 0.4563, 0.1848, 0.9288], ["H", "2i", 0.4851, 0.7417, 0.4318], ["O", "2i", 0.3247, 0.7431, 0.9931], ["O", "2i", 0.3352, 0.3689, 0.1319], ["S", "2i", -0.0021, 0.6639, 0.186], ["S", "2i", 0.3949, 0.9035, 0.6588]], "relaxed_in": "r²SCAN+rVV10", "starting_structure": "a measured one from the Crystallography Open Database"}, "values": {"refractive_index_at_long_wavelengths": 1.85, "electronic_permittivity": 3.43, "refractive_index_at_589_nm": 1.92, "refractive_index_at_589_nm_by_polarisation": {"at 13° from b": 1.72, "at 39° from a": 1.93, "at 21° from c": 2.08}, "birefringence_at_long_wavelengths": 0.305, "birefringence_at_589_nm": 0.362, "abbe_number": 17, "onset_of_direct_absorption_at_1_per_μm_eV": 3.94, "onset_above_band_gap_eV": 0.04, "onset_of_direct_absorption_at_10_per_μm_eV": 4.06, "direct_absorption_at_589_nm_per_μm": 0, "efficiency_of_an_ideal_solar_cell_0.5_μm_thick_by_direct_absorption_percent": 0.1}, "ground_state": {"method": "r²SCAN+rVV10", "program": "dft", "energy_above_hull_meV_per_atom": 205, "magnetic_order": "none"}, "notes_on_the_results": {"notes": ["Every transition is moved up by 0.74 eV, which makes the least direct gap 3.92 eV, as in HSE06. That is also its band gap, to within 0.02 eV.", "The transition across r²SCAN+rVV10's least direct gap, at a point near k = (0.07, 0.27, 0.43), is weak: its Kane energy 2|p|²/m is 0.13 eV, as a mean over polarisations. The first transition at that point whose mean Kane energy is 1 eV or more lies 1.48 eV higher.", "Some polarisation reaches 1 per μm at 3.92 eV, and at 4.15 eV all of them do, a spread of 0.23 eV. The first polarisation lies at 27° from c and the last at 12° from b, 87° apart.", "Up to 11 eV, the mean ε₂, smoothed by 0.1 eV, has peaks of 3.3 at 4.2 eV, 2.8 at 4.9 eV, 4.0 at 5.6 eV and 1.5 at 7.6 eV.", "The remaining notes are on the crystal's structure and ground state.", "Its volume ends 7% smaller than in the measured structure from which it began. The calculation leaves out thermal and zero-point expansion."]}, "run_times": {"this_property": ["HSE06 single point with band energies (60 atoms, 12 k-points, bands at 9 k-points): 36 s on 32 vCPUs (Intel Xeon).", "r²SCAN+rVV10 single point with independent-particle optics (60 atoms, 36 k-points, 240 bands, k·p interpolation between the k-points): 62 s on 16 vCPUs (Intel Xeon).", "r²SCAN+rVV10 single point with independent-particle optics (60 atoms, 36 k-points, 1 k-point for the optics, 85 empty bands): 49 s on 16 vCPUs (Intel Xeon).", "Together these used 49 vCPU-minutes."]}}